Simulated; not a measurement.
{"formula": "CuInTiTe3", "space_group": "Cmcm", "property": "band gap", "method": {"name": "HSE06, without phonons or spin–orbit coupling", "program": "dft", "known_error": "In our tests HSE06 left no gap in two magnets that are measured to have one of about 1 eV or more."}, "notes": ["The calculation keeps the crystal's symmetry, so it could miss a gap that needs orbitals or charges to order, or atoms to pair."], "caution": "The crystal's structure or ground state is in some doubt; see the notes after the results.", "values": {"band_gap_eV": 0.0, "sizes_of_the_largest_moments_within_atomic_spheres_μB": {"Ti": 0.24}}, "structure": {"cell": {"a": 3.95, "b": 14.691, "c": 10.45}, "sites": [["Cu", "4c", 0, 0.4661, 0.25], ["In", "4c", 0, 0.7582, 0.25], ["Ti", "4a", 0, 0, 0], ["Te", "4c", 0, 0.0763, 0.25], ["Te", "8f", 0, 0.3673, 0.0498]], "relaxed_in": "r²SCAN+rVV10", "starting_structure": "a calculated one from the Open Quantum Materials Database"}, "ground_state": {"method": "r²SCAN+rVV10", "program": "dft", "energy_above_hull_meV_per_atom": 83, "band_gap_eV": 0.0, "band_gap_with_spin_orbit_eV": 0.0, "magnetic_order": "antiferromagnetic", "kind_of_order_is_decided_in_this_method": false}, "notes_on_the_results": {"notes": ["The valence and conduction bands overlap, by at least 0.57 eV.", "The remaining notes are on the crystal's structure and ground state.", "The magnetic order is undecided, since the lowest states are too close to rank with confidence. Only some starts reach its moments, and DFT often gives such a metal moments that the real one lacks, so this one's may not be real."]}, "run_times": {"this_property": ["HSE06 single point with band energies (12 atoms, 81 k-points, bands at 10 k-points, spin-polarised): 2.3 min on 16 vCPUs (AMD EPYC).", "HSE06 single point with band energies (12 atoms, 81 k-points, bands at 11 k-points, spin-polarised): 3.6 min on 32 vCPUs (AMD EPYC).", "PBEsol+U single point, 6 runs (12 atoms, 10 k-points, spin-polarised): 10 to 20 s each on 4 vCPUs (AMD EPYC), summing to 83 s.", "PBEsol+U search for the lowest filling of the orbitals (12 atoms, 10 k-points, spin-polarised, light settings): 3.1 min on 4 vCPUs (AMD EPYC).", "Together these used 2.8 vCPU-hours."]}}